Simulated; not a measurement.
{"formula": "Ni21Al2B6", "space_group": "Fm-3m", "property": "orbital make-up of the electronic states", "method": {"name": "r²SCAN, with Löwdin's projections of the states", "program": "our DFT code", "known_error": "In our tests on 61 crystals, our DFT code and VASP agreed within 0.05 eV on a centre and 1 point on a share nine times in ten, but another choice of orbitals often changes a share by 10 to 60% of itself, and typically moves a centre by 0.1 eV, or by 0.3 for an early metal's d and 0.7 for a metal's p."}, "notes": ["Our DFT code projects the states on free atoms' orbitals, made orthogonal by Löwdin's method, and our own script averages over energy, so counts and shares are approximate.", "A shell's centre is the mean energy of the middle 80% of its filled states, over all its element's atoms, and its marks are the means around their 10% and 90% points. Its count includes its share of the bonds, so a formally empty shell has one too.", "Energies are from the Fermi level, and states are counted down to −12 eV, or −17 for Al 3p and B 2p. A shell may have gaps between its marks, so its centre is a mean and needn't be a level. Weight in a distant band can pull a mark far out, and the centre too.", "Densities of states are of both spins, and are converged to about 5%, except beside narrow peaks and in dips. Those at the Fermi level are averaged over about 0.1 eV, so beside a steep edge they take in its tail.", "The rest of the states lies in shells that aren't named, such as most elements' outer s, or in no orbital, as between the atoms. Most metals' empty p shells aren't projected on, so their neighbours' counts and shares take in part of that weight.", "The remaining notes are on the crystal's structure and ground state.", "r²SCAN can give a metal moments that are too large, or that the real one lacks, and can choose the wrong order."], "values": {"filled_shells": {"Ni 3d": {"electrons_per_atom": 8.8, "centre_eV": -2.19, "lower_mark_eV": -4.4, "upper_mark_eV": -0.6}, "Al 3p": {"electrons_per_atom": 2.5, "centre_eV": -3.98, "lower_mark_eV": -7.2, "upper_mark_eV": -1.3}, "B 2p": {"electrons_per_atom": 2.8, "centre_eV": -4.82, "lower_mark_eV": -6.9, "upper_mark_eV": -2.3}}, "states_at_the_fermi_level_per_eV_per_atom": 0.53, "mean_states_per_eV_per_atom_in_ranges_from_the_fermi_level": {"−1.5 to 0 eV": 1.6, "−0.3 to 0 eV": 0.78, "0 to 0.3 eV": 0.5, "0 to 1.5 eV": 0.38}, "shares_at_the_fermi_level_percent": {"Ni 3d": 86, "B 2p": 5, "Al 3p": 2, "the rest": 7}, "states_at_the_fermi_level_per_eV_per_atom_of_its_element": {"Ni 3d": 0.62, "Al 3p": 0.17, "B 2p": 0.13}}, "structure": {"cell": {"a": 10.359}, "sites": [["Ni", "4a", 0, 0, 0], ["Ni", "32f", 0.3826, 0.3826, 0.3826], ["Ni", "48h", 0, 0.169, 0.169], ["Al", "8c", 0.25, 0.25, 0.25], ["B", "24e", 0.2733, 0, 0]], "relaxed_in": "r²SCAN", "starting_structure": "a calculated one from the Materials Project"}, "ground_state": {"method": "r²SCAN", "program": "our DFT code", "energy_above_hull_meV_per_atom": 0, "magnetic_order": "ferromagnetic"}, "notes_on_the_results": {"notes": ["Within 1.5 eV of the Fermi level the density of states, per eV and atom and averaged over about 0.1 eV, is highest (2.37) at −1.20 eV. Within 1.5 eV of the Fermi level it is lowest (0.22) at +1.35 eV."]}, "run_times": {"this_property": ["Our DFT code, r²SCAN single point with density of states (29 atoms, 6×6×6 k-mesh, 11×11×11 k-mesh for the density of states, spin-polarised): 2.3 min on 16 vCPUs (Intel Xeon)."]}}